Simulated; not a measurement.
{"formula": "Al2TiBr8", "space_group": "Pnnm", "property": "band gap", "method": {"name": "HSE06, without phonons or spin–orbit coupling", "program": "dft", "known_error": "In our tests on 44 magnetic insulators of 3d metals, HSE06 missed the measured gap, mostly an edge of absorption, by 0.7 eV on average, and was usually too wide."}, "notes": ["Whether the gap is direct is judged in the zone of the magnetic cell, which is twice as large as the crystal's primitive cell and folds its bands.", "Excitations within a partly filled d shell can absorb light far below this gap.", "The remaining notes are on the crystal's structure and ground state.", "r²SCAN+U+rVV10 can choose the wrong magnetic order, or give one to a crystal that really has none."], "structure": {"cell": {"a": 6.307, "b": 13.265, "c": 8.046}, "sites": [["Al", "4g", 0.3974, 0.1786, 0], ["Ti", "2a", 0, 0, 0], ["Br", "4g", 0.2323, 0.8247, 0], ["Br", "4g", 0.2803, 0.3398, 0], ["Br", "8h", 0.2376, 0.5874, 0.2747]], "relaxed_in": "r²SCAN+U+rVV10 (U = 1.4 eV on Ti)", "starting_structure": "a measured one from the Crystallography Open Database"}, "values": {"band_gap_eV": 3.05, "gap_type": "direct", "least_direct_gap_eV": 3.05, "sizes_of_the_largest_moments_within_atomic_spheres_μB": {"Ti": 1.62}}, "ground_state": {"method": "r²SCAN+U+rVV10", "program": "dft", "energy_above_hull_meV_per_atom": 0, "band_gap_eV": 2.41, "magnetic_order": "antiferromagnetic"}, "notes_on_the_results": {"notes": ["The remaining notes are on the crystal's structure and ground state.", "The crystal's relaxation began in space group Pnn2 with 22 atoms in the primitive cell, and ended within 0.03 Å of the higher symmetry of space group Pnnm."]}, "run_times": {"this_property": ["HSE06 single point with band energies (44 atoms, 4 k-points, bands at 1 k-point, spin-polarised): 15 min on 32 vCPUs (AMD EPYC)."]}}